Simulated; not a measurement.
{"formula": "NiRhZnIn", "space_group": "Pmmm", "property": "Bader charges", "method": {"name": "r²SCAN, with Bader's analysis of the density", "program": "our DFT code", "known_error": "In our tests on over 100 crystals, our DFT code's and VASP's mean charges of an element differed by 0.01 e in the median, and by about 0.3 e at most, in perchlorates, where our DFT code's match a calculation with all the electrons."}, "notes": ["A Bader charge is not an oxidation state: in a salt it's usually smaller, and in an alloy it also counts how the atoms share the space.", "Our own script averages the atoms' charges, and gives any maximum of the density on a bond between two like atoms of a non-metal or metalloid to those atoms.", "Electrons between the atoms, as in an electride, count as an atom's unless the density has a maximum there."], "structure": {"cell": {"a": 3.377, "b": 4.053, "c": 4.163}, "sites": [["Ni", "1a", 0, 0, 0], ["Rh", "1g", 0, 0.5, 0.5], ["Zn", "1d", 0.5, 0, 0.5], ["In", "1f", 0.5, 0.5, 0]], "relaxed_in": "r²SCAN", "starting_structure": "a calculated one from the Alexandria database"}, "values": {"mean_charges_e": {"Ni": -0.23, "Rh": -0.67, "Zn": 0.34, "In": 0.56}, "mean_basin_volumes_Å3": {"Ni": 13.1, "Rh": 17.3, "Zn": 11.9, "In": 14.7}}, "ground_state": {"method": "r²SCAN", "program": "our DFT code", "energy_above_hull_meV_per_atom": 65, "magnetic_order": "none"}, "repeats": [{"of": "Bader's analysis", "report": ["The program critic2 divided VASP's r²SCAN density of our DFT code's structure among the atoms by Bader's method.", "Bader charges, in e, as each element's mean: Ni −0.25, Rh −0.66, Zn +0.34 and In +0.57."]}], "run_times": {"this_property": ["Our DFT code, r²SCAN single point with Bader charges (4 atoms, 3,696 k-points): 41 s on 4 vCPUs (AMD EPYC)."]}}